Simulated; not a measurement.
{"material": "amorphous SiO₂/largely crystalline HfO₂ with an oxide layer of 75% Al and 25% Sn", "family": "dipole layers between amorphous silica and largely crystalline hafnia", "design": {"dopant": "Sn", "codopant": "Al", "share": 75}, "added_cations_1e14_per_cm2": {"Al": 5.44, "Sn": 1.81}, "method": "Learned potentials made this structure. NEP89 quenched the two films, and PET-MAD relaxed them, and then, with every mass set to 25 u, melted the middle of the stack at 5000 K, held it at 3200 K for 4.5 ps, cooled it to 1400 K in 9 ps and then to 100 K, and relaxed it. r²SCAN at 500 eV (PAW, Γ point, dipole correction) then relaxed it for up to 12 steps, towards 0.12 eV/Å. Atoms tagged 0 stayed where the potentials put them, and those tagged 2 moved as one body. The undoped stacks' and crystalline oxides' values were calculated beforehand in the DFT code, with the same PAW files. A threshold shift is the vacuum step of a blank, which is the same stack with a layer of HfO₂, less this stack's.", "check_against_measurements": "This method missed its check: for six elements, differences between mean shifts were 0.32 V off, where 0.25 was allowed and predicting no change gives 0.44. That supports a large change's direction, and not its size. The other quantities are unchecked. Measured with Al alone, in other stacks: +40 mV for each 10¹⁴/cm² (Suarez-Segovia et al., IEEE Electron Device Letters), and +0.12 V for 0.56 nm of its oxide (Zheng et al., IEEE Transactions on Electron Devices, 2022). No measured shift was compared for Sn.", "limits": "There is no silicon channel, gate metal or fixed charge, and the layer was put at the interface by hand. The potentials have no explicit long-range electrostatics. PET-MAD's energies favour large dipoles more than r²SCAN's do, so it probably exaggerates differences between layers. The slab's free faces can set its gap. The melt's height is fixed by an assumed volume for each oxide, which the added thickness mostly repeats.", "note": "This is one small glass. Its step scatters from glass to glass by 0.6 to 1.2 V, depending on the layer, so only the mean of many is a prediction. A state's shares are as the DFT code divides it among the atoms, and another division would give other shares.", "zero_of_the_shifts": "The blank only adds HfO₂ to HfO₂, which should shift nothing, yet its vacuum step lies 0.26 ± 0.05 V from that of the stack with no layer, for an unknown cause. So the zero of these shifts is unsure by about that much, and those from the blank were mostly more negative than the measured ones. This layer's mean shift is negative from the blank and positive from the stack with no layer, so the calculation doesn't show which way it moves a threshold.", "threshold_shift_of_all_cells_V": {"mean": -0.05, "standard_error": 0.076, "cells": 117, "mean_from_the_stack_with_no_layer": 0.253}, "r2SCAN": {"vacuum_step_hafnia_less_silica_eV": -1.059, "slab_gap_eV": 3.643, "highest_filled_state_shares": {"O": 0.95, "Si": 0.0, "Hf": 0.05, "Al": 0.0, "Sn": 0.0}, "lowest_empty_state_shares": {"O": 0.58, "Si": 0.02, "Hf": 0.13, "Al": 0.03, "Sn": 0.24}, "threshold_shift_V": -0.549, "largest_force_left_eV_per_angstrom": 0.026, "dopants": {"Al": {"effective_coordination_number": 4.4, "oxygen_bond_angstrom": 1.797, "share_of_its_oxygens_on_Si": 0.38, "share_of_its_oxygens_on_Hf": 0.52}, "Sn": {"effective_coordination_number": 5.04, "oxygen_bond_angstrom": 2.04, "share_of_its_oxygens_on_Si": 0.36, "share_of_its_oxygens_on_Hf": 0.64}}, "Si_O_Si_bridges": 40, "oxygens_on_one_Si": 15, "O_O_bonds": 0}, "structure_from_the_learned_potentials": {"cell_angstrom": [10.5, 10.5, 29.0], "elements": "O O O Si O Si O Si O O O Si Si O Si O Si O O Si O O O Si Si O O O Si Si O Si O Si O Si O Si O Si O O Si O Si O O O O Si O O O O O O O O O O Si O Si O Si O O O O O Si O Hf Hf O Hf O O O O O O Hf O Hf Hf O Hf O Hf O O O O O Hf Hf Hf O O Hf O Hf O O O O Hf Hf O O O Hf O O O Hf O O Hf O O O Hf O O O O O O Hf O Hf O O O Hf O O Hf O O Hf O Al O Al Al Al O O Al Al O O O Sn O O O O O O O Sn", "tags": "111010011010001111101001000000111001010101100100101101010011110010001110222112122122121111221112111212121121212122121122212221212111212212121221111111111111111111111", "positions_angstrom": [[2.874, 5.74, 10.172], [2.955, 4.222, 12.409], [4.707, 0.162, 9.994], [3.048, 6.274, 8.64], [5.986, 6.206, 10.16], [3.704, 4.766, 6.174], [3.866, 1.414, 7.685], [3.509, 10.185, 11.03], [3.732, 8.788, 11.869], [5.513, 8.206, 5.56], [6.671, 4.878, 12.301], [8.765, 9.824, 6.492], [5.03, 0.634, 8.502], [2.208, 0.648, 5.736], [3.892, 7.942, 13.242], [6.084, 9.971, 12.375], [5.667, 7.424, 9.158], [8.339, 9.445, 11.298], [8.527, 1.415, 10.018], [8.962, 6.721, 6.684], [4.661, 6.518, 12.892], [8.94, 5.704, 7.963], [10.147, 10.12, 5.648], [7.225, 3.313, 12.896], [7.987, 1.631, 8.479], [7.657, 6.452, 5.713], [0.04, 3.918, 9.12], [5.44, 9.821, 7.61], [5.764, 9.775, 6.003], [8.961, 4.293, 8.76], [3.593, 0.934, 12.026], [6.891, 8.887, 11.515], [0.945, 1.552, 9.025], [3.611, 1.467, 6.084], [2.461, 5.691, 5.571], [6.251, 6.347, 13.139], [8.666, 0.412, 7.682], [9.749, 6.391, 16.51], [1.766, 6.825, 7.818], [1.036, 10.465, 9.21], [6.324, 6.992, 7.757], [7.786, 4.326, 9.962], [3.331, 4.309, 10.843], [6.371, 1.542, 8.552], [6.106, 6.777, 6.152], [9.655, 0.858, 12.391], [8.414, 3.063, 7.83], [5.112, 5.533, 5.748], [2.288, 9.945, 10.059], [1.471, 6.856, 6.209], [6.287, 8.623, 10.021], [10.298, 9.989, 10.07], [4.819, 0.511, 5.408], [6.563, 3.229, 14.379], [8.879, 8.308, 7.088], [4.936, 3.964, 10.561], [3.632, 4.993, 7.795], [3.628, 3.132, 5.762], [2.455, 7.71, 13.922], [0.584, 2.92, 11.433], [9.207, 0.25, 10.98], [7.046, 7.512, 12.392], [1.202, 9.896, 6.154], [1.726, 8.403, 5.675], [6.345, 4.737, 10.583], [1.096, 9.805, 7.759], [4.09, 7.516, 8.838], [7.354, 10.024, 5.676], [0.524, 6.01, 17.474], [2.59, 3.239, 9.896], [1.015, 2.895, 9.917], [10.402, 6.494, 5.942], [4.1, 9.428, 23.158], [9.357, 9.423, 23.17], [5.247, 0.674, 23.592], [2.309, 9.135, 18.978], [3.552, 3.15, 15.055], [0.321, 2.422, 21.774], [4.899, 8.49, 14.433], [5.572, 5.926, 21.773], [5.243, 4.177, 23.588], [5.805, 8.906, 16.845], [4.096, 5.924, 23.158], [8.103, 2.423, 21.587], [5.53, 3.774, 18.434], [1.438, 0.674, 22.056], [6.792, 4.19, 19.984], [8.736, 9.224, 19.627], [9.911, 2.114, 18.061], [0.292, 1.998, 16.072], [0.324, 9.424, 21.775], [8.098, 5.926, 21.587], [1.738, 0.694, 19.743], [9.289, 4.588, 19.363], [1.837, 2.005, 17.453], [1.433, 7.673, 22.052], [7.811, 6.067, 19.455], [2.677, 2.578, 19.14], [4.189, 9.724, 18.95], [2.807, 0.679, 23.531], [9.261, 9.281, 16.384], [0.0, 7.669, 23.586], [0.491, 5.82, 19.444], [5.242, 7.675, 23.589], [10.486, 7.545, 15.582], [5.649, 1.045, 16.474], [8.061, 0.675, 23.549], [5.909, 6.999, 16.397], [4.097, 2.424, 23.16], [2.378, 8.389, 17.184], [2.846, 5.921, 21.569], [0.088, 9.528, 18.41], [1.434, 4.172, 22.053], [2.852, 9.435, 21.57], [6.4, 5.765, 17.926], [5.578, 9.427, 21.779], [8.453, 2.458, 19.5], [8.882, 2.25, 15.581], [2.803, 4.176, 23.526], [9.355, 2.42, 23.17], [0.318, 5.922, 21.77], [7.035, 7.873, 19.915], [8.058, 7.675, 23.544], [6.688, 4.175, 22.069], [10.5, 4.171, 23.588], [9.162, 5.034, 15.909], [2.85, 2.422, 21.57], [5.474, 3.835, 16.399], [2.804, 7.676, 23.521], [9.453, 0.687, 20.058], [5.782, 0.115, 18.314], [1.494, 4.097, 19.899], [9.352, 5.921, 23.169], [7.33, 2.897, 17.843], [8.057, 4.174, 23.543], [8.107, 9.432, 21.588], [7.743, 3.685, 16.007], [0.004, 0.672, 23.59], [9.498, 7.265, 19.651], [6.692, 0.676, 22.073], [1.643, 7.504, 19.899], [5.577, 2.425, 21.78], [6.687, 7.676, 22.07], [4.068, 6.303, 16.256], [3.622, 4.536, 16.264], [8.512, 7.272, 17.12], [5.126, 2.377, 15.281], [10.187, 2.449, 12.793], [2.301, 3.815, 13.957], [7.909, 9.554, 15.027], [3.528, 4.208, 18.043], [5.319, 1.05, 12.343], [0.211, 0.75, 18.835], [8.779, 3.476, 13.013], [6.908, 0.832, 19.853], [2.09, 5.091, 15.304], [6.01, 10.021, 15.048], [0.848, 2.772, 14.185], [7.982, 9.905, 17.891], [4.645, 2.024, 18.903], [0.134, 0.113, 15.883], [5.171, 1.065, 14.1], [6.655, 6.163, 14.696], [6.487, 2.289, 11.945], [2.086, 7.102, 15.749]]}, "structure_after_r2SCAN": {"cell_angstrom": [10.5, 10.5, 29.0], "elements": "O O O Si O Si O Si O O O Si Si O Si O Si O O Si O O O Si Si O O O Si Si O Si O Si O Si O Si O Si O O Si O Si O O O O Si O O O O O O O O O O Si O Si O Si O O O O O Si O Hf Hf O Hf O O O O O O Hf O Hf Hf O Hf O Hf O O O O O Hf Hf Hf O O Hf O Hf O O O O Hf Hf O O O Hf O O O Hf O O Hf O O O Hf O O O O O O Hf O Hf O O O Hf O O Hf O O Hf O Al O Al Al Al O O Al Al O O O Sn O O O O O O O Sn", "tags": "111010011010001111101001000000111001010101100100101101010011110010001110222112122122121111221112111212121121212122121122212221212111212212121221111111111111111111111", "positions_angstrom": [[2.854, 5.746, 10.166], [3.021, 4.229, 12.385], [4.644, 0.143, 9.967], [3.048, 6.274, 8.64], [5.991, 6.251, 10.166], [3.704, 4.766, 6.174], [3.866, 1.414, 7.685], [3.472, 10.132, 11.014], [3.782, 8.748, 11.849], [5.513, 8.206, 5.56], [6.641, 4.896, 12.262], [8.765, 9.824, 6.492], [5.03, 0.634, 8.502], [2.208, 0.648, 5.736], [3.916, 7.968, 13.261], [6.04, 10.008, 12.388], [5.671, 7.457, 9.152], [8.317, 9.499, 11.392], [8.518, 1.422, 10.019], [8.962, 6.721, 6.684], [4.651, 6.516, 12.956], [8.94, 5.704, 7.963], [10.147, 10.12, 5.648], [7.166, 3.312, 12.838], [7.987, 1.631, 8.479], [7.657, 6.452, 5.713], [0.04, 3.918, 9.12], [5.44, 9.821, 7.61], [5.764, 9.775, 6.003], [8.961, 4.293, 8.76], [3.521, 0.884, 12.006], [6.867, 8.924, 11.536], [0.934, 1.511, 9.142], [3.611, 1.467, 6.084], [2.461, 5.691, 5.571], [6.251, 6.345, 13.132], [8.666, 0.412, 7.682], [9.775, 6.581, 16.47], [1.766, 6.825, 7.818], [1.005, 10.413, 9.231], [6.324, 6.992, 7.757], [7.779, 4.341, 9.949], [3.341, 4.316, 10.81], [6.371, 1.542, 8.552], [6.106, 6.777, 6.152], [9.772, 0.901, 12.313], [8.414, 3.063, 7.83], [5.112, 5.533, 5.748], [2.22, 9.834, 10.099], [1.471, 6.856, 6.209], [6.3, 8.658, 10.022], [10.216, 9.921, 10.01], [4.819, 0.511, 5.408], [6.504, 3.291, 14.316], [8.879, 8.308, 7.088], [4.939, 3.993, 10.485], [3.632, 4.993, 7.795], [3.628, 3.132, 5.762], [2.478, 7.849, 13.948], [0.611, 3.066, 11.443], [9.212, 0.253, 10.965], [7.014, 7.536, 12.397], [1.202, 9.896, 6.154], [1.726, 8.403, 5.675], [6.338, 4.772, 10.542], [1.096, 9.805, 7.759], [4.09, 7.516, 8.838], [7.354, 10.024, 5.676], [0.63, 6.262, 17.375], [2.6, 3.238, 9.869], [1.023, 2.914, 9.93], [10.402, 6.494, 5.942], [4.183, 9.748, 23.076], [9.44, 9.743, 23.088], [5.33, 0.995, 23.51], [2.303, 9.426, 18.864], [3.488, 3.231, 15.049], [0.403, 2.743, 21.692], [4.979, 8.513, 14.432], [5.655, 6.247, 21.691], [5.326, 4.498, 23.506], [5.787, 9.09, 16.82], [4.179, 6.244, 23.076], [8.186, 2.743, 21.506], [5.542, 4.064, 18.368], [1.521, 0.995, 21.974], [6.831, 4.513, 19.891], [8.864, 9.569, 19.57], [9.822, 2.43, 17.933], [0.182, 2.252, 16.011], [0.406, 9.745, 21.693], [8.181, 6.247, 21.505], [1.781, 0.986, 19.773], [9.337, 4.94, 19.247], [1.684, 2.082, 17.563], [1.516, 7.994, 21.97], [7.858, 6.417, 19.312], [2.727, 2.812, 19.156], [4.192, 10.017, 18.856], [2.89, 1.0, 23.449], [9.269, 9.477, 16.321], [0.083, 7.989, 23.504], [0.54, 6.118, 19.387], [5.325, 7.995, 23.507], [10.454, 7.754, 15.523], [5.694, 1.237, 16.438], [8.144, 0.995, 23.467], [5.823, 7.199, 16.282], [4.18, 2.744, 23.078], [2.401, 8.63, 17.086], [2.928, 6.241, 21.487], [0.182, 9.885, 18.317], [1.517, 4.493, 21.971], [2.934, 9.756, 21.489], [6.368, 6.028, 17.82], [5.661, 9.748, 21.697], [8.463, 2.755, 19.404], [8.804, 2.531, 15.494], [2.886, 4.496, 23.445], [9.438, 2.741, 23.088], [0.401, 6.242, 21.688], [7.104, 8.201, 19.828], [8.14, 7.996, 23.462], [6.771, 4.496, 21.988], [10.582, 4.492, 23.506], [9.218, 5.22, 15.866], [2.933, 2.743, 21.488], [5.419, 4.032, 16.313], [2.886, 7.997, 23.439], [9.55, 1.034, 19.932], [5.819, 0.354, 18.282], [1.554, 4.392, 19.829], [9.435, 6.241, 23.087], [7.313, 3.222, 17.744], [8.14, 4.494, 23.462], [8.19, 9.753, 21.506], [7.665, 3.99, 15.898], [0.087, 0.992, 23.509], [9.582, 7.597, 19.582], [6.775, 0.996, 21.991], [1.705, 7.805, 19.807], [5.66, 2.745, 21.698], [6.77, 7.996, 21.988], [4.012, 6.46, 16.221], [3.596, 4.678, 16.189], [8.562, 7.417, 17.172], [5.092, 2.504, 15.249], [10.182, 2.518, 12.744], [2.279, 3.919, 13.916], [7.875, 9.674, 14.987], [3.5, 4.389, 17.964], [5.231, 1.062, 12.341], [0.34, 1.154, 18.693], [8.72, 3.471, 12.9], [6.98, 1.134, 19.766], [2.083, 5.225, 15.22], [5.986, 10.155, 15.046], [0.802, 2.926, 14.131], [8.024, 10.11, 17.823], [4.69, 2.286, 18.856], [0.028, 0.378, 15.77], [5.066, 1.133, 14.099], [6.684, 6.137, 14.69], [6.401, 2.288, 11.914], [2.04, 7.239, 15.761]]}, "run_times": ["melt and quench of 2 cells with the learned potential PET-MAD, 64 runs (165 atoms): 2,051 to 6,573 s each on 4 vCPUs (AMD EPYC, Intel Xeon).", "r²SCAN relaxation, 127 runs (165 atoms): 98 to 1,062 s each on 16 vCPUs (AMD EPYC, Intel Xeon).", "HSE06 single point, 3 runs (165 atoms): 389 to 684 s each on 16 vCPUs (AMD EPYC)."]}